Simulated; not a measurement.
{"formula": "Cd4Al6O12S", "space_group": "I-43m", "property": "band gap", "method": {"name": "HSE06, without phonons or spin–orbit coupling, but for the values that name the coupling", "program": "dft"}, "values": {"band_gap_eV": 4.36, "gap_type": "indirect", "valence_top_at": "P", "conduction_bottom_at": "Γ", "least_direct_gap_eV": 4.41, "least_direct_gap_at": "Γ", "band_gap_with_spin_orbit_eV": 4.35}, "structure": {"cell": {"a": 8.843}, "sites": [["Cd", "8c", 0.1659, 0.1659, 0.1659], ["Al", "12d", 0.25, 0.5, 0], ["O", "24g", 0.1404, 0.1404, 0.4126], ["S", "2a", 0, 0, 0]], "relaxed_in": "r²SCAN", "starting_structure": "a calculated one from the Materials Project"}, "ground_state": {"method": "r²SCAN", "program": "dft", "energy_above_hull_meV_per_atom": 0, "band_gap_eV": 3.37, "magnetic_order": "none"}, "notes_on_the_results": {"notes": ["The gap with spin–orbit coupling is HSE06's, less the 0.01 eV that the coupling takes from the gap in r²SCAN on this structure."], "on_the_method": {"known_error": "In our tests on crystals other than halides to which it gave 4 to 6 eV, HSE06 missed 14 measured band gaps by 0.4 eV on average, nearly always too narrow, and 28 edges of absorption by as much, either way."}}, "run_times": {"this_property": ["HSE06 single point with band energies (23 atoms, 3×3×3 k-mesh, bands at 4 k-points): 39 s on 16 vCPUs (AMD EPYC).", "r²SCAN+SOC single point with band energies (23 atoms, 3×3×3 k-mesh, with a search for the band edges over many further k-points): 36 s on 16 vCPUs (AMD EPYC).", "Together these used 20 vCPU-minutes.", "Of these, the runs added for a study of the band edges with spin–orbit coupling (methods run: r²SCAN+SOC) used 9.6 vCPU-minutes.", "A calculation may also rest on runs that weren't added for it."]}}